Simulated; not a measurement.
{"formula": "CdS", "space_group": "F-43m", "property": "the elastic constants, and the bulk, shear and Young's moduli, in a hybrid", "method": {"name": "small strains in a hybrid, starting from the crystal as relaxed in B3LYP", "program": "dft", "run_in": "B3LYP", "as_run": ["The DFT code strained the relaxed crystal in B3LYP. Its stresses are corrected for a coarse k-mesh by runs of r²SCAN."], "in_general": "The crystal is strained slightly along each independent direction, in the hybrid that relaxed it and its own magnetic order. Each cell's atoms are relaxed on a coarse k-mesh, and r²SCAN's change of stress on a fine one corrects for that, except in a magnetic or correlated insulator, or where a strain nearly closes r²SCAN's gap. The moduli are Hill's means at 0 K. The DFT code relaxes the crystal and each strained cell's atoms, and gives the stresses. Our own scripts combine them and fit the constants."}, "notes": ["The DFT code strained the relaxed crystal in B3LYP. Its stresses are corrected for a coarse k-mesh by runs of r²SCAN."], "structure": {"cell": {"a": 5.974}, "sites": [["Cd", "4a", 0, 0, 0], ["S", "4c", 0.25, 0.25, 0.25]], "relaxed_in": "B3LYP", "starting_structure": "a measured one from the Crystallography Open Database"}, "values": {"bulk_modulus_in_GPa": 53, "shear_modulus_in_GPa": 19, "Young's_modulus_in_GPa": 52}, "notes_on_the_results": {"notes": ["Elastic constants in GPa (atoms relaxed under strains of about 1%): C₁₁ = 68.3, C₁₂ = 45.7, C₄₄ = 28.0.", "A polycrystal, by Hill's mean: bulk modulus 53.2 GPa, shear modulus 19.4 GPa, Young's modulus 52.0 GPa, Poisson's ratio 0.34.", "Held at the hybrid's lattice and not its own, and with its atoms relaxed, r²SCAN gives a bulk modulus of 48.4 GPa and a shear modulus of 18.6 GPa."]}, "run_times": {"this_calculation": ["r²SCAN relaxation in a fixed cell for the elastic constants, 3 runs (2 atoms, 7×7×7 k-mesh): from 3 s (1 step) to 11 s (3 steps) on 4 vCPUs (Intel Xeon), summing to 24 s.", "B3LYP relaxation in a fixed cell for the elastic constants, 2 runs (2 atoms, 5×5×5 k-mesh, 1 step): 7 to 19 s each on 16 vCPUs (AMD EPYC).", "r²SCAN single point for the elastic constants, 4 runs (2 atoms): from 2 s (5×5×5 k-mesh) to 3 s (7×7×7 k-mesh) on 4 vCPUs (Intel Xeon), summing to 10 s.", "Together these used 9.2 vCPU-minutes."]}}